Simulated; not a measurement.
{"formula": "PtS", "space_group": "P4_2/mmc", "property": "the gap in a hybrid made for molecules, with unscreened exchange at long range", "method": {"name": "a long-range corrected hybrid, starting from the crystal as relaxed in r²SCAN", "program": "dft", "settings": {"hybrid": "LC-wPBE"}, "run_in": "LC-ωPBE", "as_run": ["The DFT code calculated the crystal as relaxed in r²SCAN, with no atom moved, in LC-ωPBE, which has no exact exchange at short range and 100% at long range, on PBE."], "in_general": "CAM-B3LYP (Yanai et al., 2004) and LC-ωPBE (Vydrov and Scuseria, 2006) lack a crystal's screening. Spin–orbit coupling and zero-point motion are left out. Allowing for those, in our tests CAM-B3LYP's gaps were 1 to 3 eV too wide in semiconductors and main-group oxides, and LC-ωPBE's 4 to 5, reaching 5 and 7 with partly filled d shells. CAM-B3LYP was within about 1 eV in alkali halides and alkaline-earth fluorides. The DFT code gives the levels and the moments. Our own scripts find the band edges, taking levels between the k-mesh's points from a like hybrid of shorter range."}, "notes": ["The DFT code calculated the crystal as relaxed in r²SCAN, with no atom moved, in LC-ωPBE, which has no exact exchange at short range and 100% at long range, on PBE."], "structure": {"cell": {"a": 3.495, "c": 6.112}, "sites": [["Pt", "2c", 0, 0.5, 0], ["S", "2e", 0, 0, 0.25]], "relaxed_in": "r²SCAN", "starting_structure": "a measured one from the Crystallography Open Database"}, "values": {"band_gap_by_LC-ωPBE_in_eV": 6.38}, "notes_on_the_results": {"notes": ["Band gap (LC-ωPBE): 6.38 eV, direct, at M. r²SCAN's own gap is 0.79 eV, and direct."]}, "run_times": {"this_calculation": ["LC-ωPBE single point (4 atoms, 216 k-points): 17 s on 16 vCPUs (AMD EPYC).", "The DFT code, double-range-separated hybrid single point with band energies (4 atoms, 216 k-points, bands at 3 k-points): 18 s on 16 vCPUs (AMD EPYC).", "Together these used 9.3 vCPU-minutes."]}}